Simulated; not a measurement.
{"formula": "Mg2Ru5GaP2", "space_group": "P4/mbm", "property": "orbital make-up of the electronic states", "method": {"name": "r²SCAN, with Löwdin's projections of the states", "program": "our DFT code", "known_error": "In our tests on 61 crystals, our DFT code and VASP agreed within 0.05 eV on a centre and 1 point on a share nine times in ten, but another choice of orbitals often changes a share by 10 to 60% of itself, and typically moves a centre by 0.1 eV, or by 0.3 for an early metal's d and 0.7 for a metal's p."}, "notes": ["Our DFT code projects the states on free atoms' orbitals, made orthogonal by Löwdin's method, and our own script averages over energy, so counts and shares are approximate.", "A shell's centre is the mean energy of the middle 80% of its filled states, over all its element's atoms, and its marks are the means around their 10% and 90% points. Its count includes its share of the bonds, so a formally empty shell has one too.", "Energies are from the Fermi level, and states are counted down to −12 eV, or −17 for Ga 4s, Ga 4p and P 3p. A shell may have gaps between its marks, so its centre is a mean and needn't be a level. Weight in a distant band can pull a mark far out, and the centre too.", "Densities of states are of both spins, and are converged to about 5%, except beside narrow peaks and in dips. Those at the Fermi level are averaged over about 0.1 eV, so beside a steep edge they take in its tail.", "The rest of the states lies in shells that aren't named, such as most elements' outer s, or in no orbital, as between the atoms. Most metals' empty p shells aren't projected on, so their neighbours' counts and shares take in part of that weight."], "structure": {"cell": {"a": 9.658, "c": 3.054}, "sites": [["Mg", "4g", 0.1722, 0.6722, 0], ["Ru", "2c", 0, 0.5, 0.5], ["Ru", "8j", 0.0726, 0.2061, 0.5], ["Ga", "2a", 0, 0, 0], ["P", "4g", 0.369, 0.869, 0]], "relaxed_in": "r²SCAN", "starting_structure": "a calculated one from the Alexandria database"}, "values": {"filled_shells": {"Ru 4d": {"electrons_per_atom": 7.5, "centre_eV": -2.32, "lower_mark_eV": -5.4, "upper_mark_eV": -0.5}, "Ga 4s": {"electrons_per_atom": 1.1, "centre_eV": -7.14, "lower_mark_eV": -8.6, "upper_mark_eV": -4.3}, "Ga 4p": {"electrons_per_atom": 2.3, "centre_eV": -3.27, "lower_mark_eV": -6.5, "upper_mark_eV": -0.9}, "P 3p": {"electrons_per_atom": 3.3, "centre_eV": -5.68, "lower_mark_eV": -7.3, "upper_mark_eV": -2.6}}, "states_at_the_fermi_level_per_eV_per_atom": 0.55, "mean_states_per_eV_per_atom_in_ranges_from_the_fermi_level": {"−1.5 to 0 eV": 1.04, "−0.3 to 0 eV": 0.8, "0 to 0.3 eV": 0.38, "0 to 1.5 eV": 0.28}, "shares_at_the_fermi_level_percent": {"Ru 4d": 84, "P 3p": 3, "Ga 4p": 3, "the rest": 9}, "states_at_the_fermi_level_per_eV_per_atom_of_its_element": {"Ru 4d": 0.92, "Ga 4s": 0.016, "Ga 4p": 0.14, "P 3p": 0.091}}, "ground_state": {"method": "r²SCAN", "program": "our DFT code", "energy_above_hull_meV_per_atom": 0, "magnetic_order": "none"}, "notes_on_the_results": {"notes": ["Within 1.5 eV of the Fermi level the density of states, per eV and atom and averaged over about 0.1 eV, is highest (1.28) at −0.95 eV. Within 1.5 eV of the Fermi level it is lowest (0.17) at +0.70 eV."]}, "run_times": {"this_property": ["Our DFT code, r²SCAN single point with density of states (20 atoms, 192 k-points, 1,029-point k-mesh for the density of states): 41 s on 16 vCPUs (AMD EPYC)."]}}